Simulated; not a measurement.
{"material": "amorphous SiO₂/largely crystalline HfO₂ with an oxide layer of 50% Ho and 50% Tl", "family": "dipole layers between amorphous silica and largely crystalline hafnia", "design": {"dopant": "Ho", "codopant": "Tl", "share": 50}, "added_cations_1e14_per_cm2": {"Ho": 3.63, "Tl": 3.63}, "method": "Learned potentials made this structure. NEP89 quenched the two films, and PET-MAD relaxed them, and then, with every mass set to 25 u, melted the middle of the stack at 5000 K, held it at 3200 K for 4.5 ps, cooled it to 1400 K in 9 ps and then to 100 K, and relaxed it. r²SCAN in our DFT code at 500 eV (PAW, Γ point, dipole correction) then relaxed it for up to 12 steps, towards 0.12 eV/Å. Atoms tagged 0 stayed where the potentials put them, and those tagged 2 moved as one body. The undoped stacks' and crystalline oxides' values were calculated beforehand in our DFT code, with the same PAW files. A threshold shift is the vacuum step of a blank, which is the same stack with a layer of HfO₂, less this stack's. The learned potential is poor for open 4f shells, so it melted Y in place of Ho, and only the DFT relaxation tells the two apart. There Ho is trivalent, with its 4f electrons held in the core, so their levels are left out of the gap.", "check_against_measurements": "This method missed its check: for six elements, differences between mean shifts were 0.32 V off, where 0.25 was allowed and predicting no change gives 0.44. That supports a large change's direction, and not its size. The other quantities are unchecked. No measured shift was compared for Ho. No measured shift was compared for Tl.", "limits": "There is no silicon channel, gate metal or fixed charge, and the layer was put at the interface by hand. The potentials have no explicit long-range electrostatics. PET-MAD's energies favour large dipoles more than r²SCAN's do, so it probably exaggerates differences between layers. The slab's free faces can set its gap. The melt's height is fixed by an assumed volume for each oxide, which the added thickness mostly repeats.", "note": "This is one small glass. Its step scatters from glass to glass by 0.6 to 1.2 V, depending on the layer, so only the mean of many is a prediction. A state's shares are as our DFT code divides it among the atoms, and another division would give other shares.", "caution": "Some of these results are doubtful; see the notes after them.", "zero_of_the_shifts": "The blank only adds HfO₂ to HfO₂, which should shift nothing, yet its vacuum step lies 0.26 ± 0.05 V from that of the stack with no layer, for an unknown cause. So the zero of these shifts is unsure by about that much, and those from the blank were mostly more negative than the measured ones.", "threshold_shift_of_all_cells_V": {"mean": -0.807, "standard_error": 0.076, "cells": 126, "mean_from_the_stack_with_no_layer": -0.536}, "r2SCAN": {"vacuum_step_hafnia_less_silica_eV": 0.061, "slab_gap_eV": 3.47, "highest_filled_state_shares": {"O": 0.66, "Si": 0.01, "Hf": 0.02, "Ho": 0.01, "Tl": 0.3}, "lowest_empty_state_shares": {"O": 0.4, "Si": 0.02, "Hf": 0.07, "Ho": 0.05, "Tl": 0.47}, "threshold_shift_V": -1.956, "largest_force_left_eV_per_angstrom": 0.059, "dopants": {"Ho": {"effective_coordination_number": 4.49, "oxygen_bond_angstrom": 2.18, "share_of_its_oxygens_on_Si": 0.56, "share_of_its_oxygens_on_Hf": 0.44}, "Tl": {"effective_coordination_number": 4.54, "oxygen_bond_angstrom": 2.675, "share_of_its_oxygens_on_Si": 0.63, "share_of_its_oxygens_on_Hf": 0.37}}, "Si_O_Si_bridges": 44, "oxygens_on_one_Si": 8, "O_O_bonds": 0}, "structure_from_the_learned_potentials": {"cell_angstrom": [10.5, 10.5, 29.0], "elements": "O O O O Si Si O Si Si Si Si O O Si O O O O Si O O O Si O O O Si Si O Si Si Si Si O O O O Si O O O Si O Si O O O O Si O O O O O O Si Si O Si O O O O O Si O O O O Si O O Hf O O O O O O O O O O O O O O Hf O Hf O Hf O O Hf O O O O O Hf Hf O Hf O O O O O Hf O Hf Hf Hf O Hf O Hf O Hf O O O O O O Hf Hf Hf O Hf O O O Hf Hf Hf O O O O Hf Hf O Ho Ho O Tl Ho O O Tl Tl O O Tl O Ho O O", "tags": "1110011010111111010010010010010001010111011110111000001101001110101001011121111211222112221122121211212122222221122212121212111222121121211211121111111111111111", "positions_angstrom": [[1.11, 3.346, 10.725], [0.803, 7.517, 13.289], [1.362, 4.937, 13.642], [1.158, 9.436, 7.314], [10.282, 9.322, 8.121], [7.723, 6.762, 11.649], [4.408, 9.4, 12.938], [3.871, 9.848, 6.629], [0.174, 2.546, 11.853], [7.702, 5.45, 6.58], [4.167, 0.05, 9.527], [4.988, 6.283, 11.292], [1.293, 5.909, 11.063], [9.791, 8.103, 12.988], [6.9, 8.169, 11.962], [9.388, 3.416, 12.43], [6.388, 6.367, 6.381], [10.046, 1.297, 11.021], [8.786, 3.986, 8.973], [4.925, 8.612, 6.459], [10.184, 4.752, 9.203], [4.45, 1.598, 8.95], [5.206, 7.167, 7.142], [8.082, 10.031, 10.529], [5.641, 7.363, 8.707], [8.546, 9.056, 5.541], [4.521, 6.079, 12.869], [4.771, 2.083, 7.437], [7.656, 3.997, 5.846], [1.114, 4.766, 9.924], [1.164, 9.407, 5.703], [3.706, 4.853, 8.037], [9.131, 0.048, 5.944], [4.974, 4.923, 9.107], [3.899, 6.18, 7.101], [7.97, 3.616, 10.326], [9.299, 10.493, 7.573], [7.887, 3.803, 11.955], [6.624, 0.281, 12.518], [3.032, 6.795, 12.79], [9.624, 7.906, 7.66], [9.649, 10.24, 10.9], [4.257, 4.529, 13.184], [6.701, 9.689, 11.32], [5.524, 9.892, 10.18], [0.422, 7.996, 5.295], [3.163, 0.183, 10.8], [7.273, 6.291, 10.191], [5.701, 6.212, 9.836], [3.931, 3.467, 7.205], [6.352, 2.299, 7.305], [4.395, 0.877, 6.394], [0.125, 0.099, 5.237], [2.744, 9.601, 5.444], [5.229, 6.892, 14.067], [3.452, 0.089, 12.429], [9.46, 7.758, 6.024], [9.95, 9.58, 12.35], [7.792, 2.586, 6.651], [8.871, 6.288, 5.804], [7.525, 5.337, 12.489], [6.699, 2.856, 12.528], [9.283, 7.121, 11.77], [8.246, 1.367, 5.661], [5.923, 1.575, 13.206], [8.867, 2.793, 7.862], [1.124, 2.213, 13.064], [2.251, 5.004, 8.736], [7.91, 5.144, 8.186], [1.53, 6.156, 12.66], [3.472, 9.816, 8.217], [10.485, 9.507, 9.708], [2.154, 2.537, 18.148], [3.042, 9.474, 16.196], [1.668, 9.481, 23.76], [6.197, 7.647, 18.085], [3.463, 7.602, 18.16], [0.945, 4.353, 17.973], [5.885, 5.94, 19.864], [6.911, 5.983, 23.763], [0.658, 2.475, 19.658], [8.671, 7.809, 18.059], [1.983, 7.731, 21.943], [9.726, 9.486, 23.71], [9.723, 5.99, 23.718], [8.643, 0.763, 18.137], [2.348, 2.466, 16.09], [5.764, 0.733, 23.332], [4.513, 4.24, 21.75], [8.355, 5.986, 22.241], [3.376, 9.503, 20.002], [4.82, 7.712, 19.615], [4.513, 0.733, 21.745], [7.239, 4.235, 21.947], [7.366, 5.972, 18.371], [7.238, 0.734, 21.947], [3.37, 5.95, 20.14], [4.469, 5.993, 23.708], [8.642, 5.982, 20.026], [7.403, 5.875, 16.291], [5.767, 4.235, 23.335], [4.767, 0.788, 19.672], [7.237, 7.735, 21.95], [4.766, 4.211, 19.649], [1.986, 0.733, 21.943], [9.765, 0.735, 21.757], [9.725, 2.484, 23.712], [6.912, 9.485, 23.763], [1.984, 4.237, 21.938], [3.101, 9.482, 22.227], [4.47, 9.486, 23.7], [10.098, 0.682, 19.563], [2.216, 9.41, 18.245], [0.521, 0.733, 23.338], [9.764, 4.237, 21.758], [5.763, 7.734, 23.336], [3.368, 2.494, 20.017], [0.521, 4.234, 23.339], [0.69, 9.457, 19.758], [0.518, 7.732, 23.341], [8.647, 9.476, 20.063], [1.667, 5.98, 23.761], [5.906, 9.532, 19.721], [1.668, 2.487, 23.754], [8.716, 4.112, 18.121], [5.945, 2.478, 20.029], [7.415, 2.482, 18.611], [3.104, 5.985, 22.23], [8.353, 9.485, 22.239], [4.47, 2.486, 23.699], [10.08, 4.231, 19.613], [6.912, 2.484, 23.759], [4.271, 1.545, 12.777], [3.549, 0.8, 18.063], [8.355, 2.484, 22.238], [10.021, 7.77, 19.571], [3.102, 2.486, 22.225], [6.22, 4.129, 18.138], [8.678, 2.484, 20.153], [9.766, 7.732, 21.757], [0.661, 6.003, 19.916], [2.131, 5.997, 18.532], [7.36, 9.467, 18.286], [4.513, 7.733, 21.747], [4.874, 0.358, 16.288], [2.899, 8.554, 14.266], [5.839, 1.648, 14.787], [3.896, 3.308, 10.932], [6.973, 7.674, 15.24], [6.607, 9.507, 16.307], [6.121, 0.953, 18.015], [5.407, 4.399, 15.813], [9.682, 4.743, 15.778], [2.156, 10.35, 13.336], [3.454, 4.318, 18.1], [0.328, 0.732, 15.423], [8.858, 8.01, 14.255], [2.646, 3.236, 14.134], [1.008, 0.657, 17.937], [0.985, 7.682, 17.984]]}, "structure_after_r2SCAN": {"cell_angstrom": [10.5, 10.5, 29.0], "elements": "O O O O Si Si O Si Si Si Si O O Si O O O O Si O O O Si O O O Si Si O Si Si Si Si O O O O Si O O O Si O Si O O O O Si O O O O O O Si Si O Si O O O O O Si O O O O Si O O Hf O O O O O O O O O O O O O O Hf O Hf O Hf O O Hf O O O O O Hf Hf O Hf O O O O O Hf O Hf Hf Hf O Hf O Hf O Hf O O O O O O Hf Hf Hf O Hf O O O Hf Hf Hf O O O O Hf Hf O Ho Ho O Tl Ho O O Tl Tl O O Tl O Ho O O", "tags": "1110011010111111010010010010010001010111011110111000001101001110101001011121111211222112221122121211212122222221122212121212111222121121211211121111111111111111", "positions_angstrom": [[1.154, 3.249, 10.597], [0.895, 7.438, 13.226], [1.523, 4.847, 13.676], [1.158, 9.436, 7.314], [10.282, 9.322, 8.121], [7.822, 6.769, 11.582], [4.618, 9.356, 12.759], [3.871, 9.848, 6.629], [0.271, 2.478, 11.78], [7.702, 5.45, 6.58], [4.201, 0.044, 9.512], [5.056, 6.197, 11.284], [1.357, 5.794, 11.099], [9.886, 8.004, 12.885], [6.954, 8.143, 11.846], [9.526, 3.418, 12.346], [6.388, 6.367, 6.381], [10.062, 1.248, 11.0], [8.786, 3.986, 8.973], [4.925, 8.612, 6.459], [10.178, 4.759, 9.223], [4.45, 1.598, 8.95], [5.206, 7.167, 7.142], [8.159, 9.953, 10.44], [5.641, 7.363, 8.707], [8.546, 9.056, 5.541], [4.642, 5.979, 12.868], [4.771, 2.083, 7.437], [7.656, 3.997, 5.846], [1.124, 4.722, 9.911], [1.164, 9.407, 5.703], [3.706, 4.853, 8.037], [9.131, 0.048, 5.944], [4.992, 4.915, 9.081], [3.899, 6.18, 7.101], [7.988, 3.592, 10.312], [9.299, 10.493, 7.573], [8.007, 3.816, 11.933], [6.775, 0.303, 12.376], [3.147, 6.685, 12.782], [9.624, 7.906, 7.66], [9.7, 10.182, 10.885], [4.397, 4.432, 13.189], [6.762, 9.656, 11.23], [5.587, 9.9, 10.089], [0.422, 7.996, 5.295], [3.237, 0.201, 10.81], [7.31, 6.252, 10.156], [5.742, 6.191, 9.821], [3.931, 3.467, 7.205], [6.352, 2.299, 7.305], [4.395, 0.877, 6.394], [0.125, 0.099, 5.237], [2.744, 9.601, 5.444], [5.35, 6.842, 14.032], [3.619, 0.066, 12.415], [9.46, 7.758, 6.024], [10.032, 9.523, 12.328], [7.792, 2.586, 6.651], [8.871, 6.288, 5.804], [7.675, 5.351, 12.45], [6.826, 2.887, 12.526], [9.388, 7.131, 11.575], [8.246, 1.367, 5.661], [6.11, 1.553, 13.14], [8.867, 2.793, 7.862], [1.28, 2.134, 12.938], [2.251, 5.004, 8.736], [7.91, 5.144, 8.186], [1.635, 6.069, 12.685], [3.472, 9.816, 8.217], [10.564, 9.486, 9.692], [2.832, 2.209, 17.987], [3.744, 9.183, 16.061], [2.451, 9.148, 23.547], [6.861, 7.246, 17.703], [4.165, 7.28, 17.956], [1.649, 4.044, 17.811], [6.661, 5.619, 19.616], [7.694, 5.649, 23.55], [1.393, 2.142, 19.473], [9.35, 7.474, 17.879], [2.766, 7.397, 21.73], [10.509, 9.152, 23.497], [10.505, 5.656, 23.505], [9.345, 0.424, 17.91], [2.82, 2.216, 15.935], [6.546, 0.4, 23.118], [5.296, 3.907, 21.537], [9.138, 5.653, 22.028], [4.142, 9.18, 19.79], [5.559, 7.358, 19.372], [5.296, 0.4, 21.532], [8.021, 3.902, 21.734], [8.118, 5.617, 18.138], [8.02, 0.401, 21.734], [4.147, 5.618, 19.91], [5.252, 5.66, 23.495], [9.409, 5.651, 19.802], [8.097, 5.485, 16.066], [6.55, 3.901, 23.122], [5.495, 0.465, 19.468], [8.02, 7.401, 21.736], [5.504, 3.881, 19.448], [2.769, 0.4, 21.73], [10.548, 0.401, 21.544], [10.508, 2.151, 23.499], [7.694, 9.151, 23.55], [2.766, 3.903, 21.724], [3.884, 9.149, 22.014], [5.253, 9.152, 23.487], [10.81, 0.345, 19.373], [2.924, 9.089, 18.089], [1.303, 0.399, 23.125], [10.547, 3.903, 21.545], [6.545, 7.4, 23.122], [4.13, 2.171, 19.811], [1.304, 3.9, 23.126], [1.435, 9.125, 19.59], [1.301, 7.398, 23.128], [9.397, 9.163, 19.841], [2.45, 5.646, 23.548], [6.647, 9.162, 19.433], [2.45, 2.153, 23.541], [9.41, 3.784, 17.945], [6.698, 2.152, 19.861], [8.119, 2.148, 18.431], [3.886, 5.651, 22.017], [9.136, 9.151, 22.026], [5.253, 2.152, 23.486], [10.813, 3.917, 19.415], [7.694, 2.151, 23.546], [4.446, 1.517, 12.775], [4.229, 0.5, 17.878], [9.138, 2.151, 22.024], [10.748, 7.441, 19.375], [3.885, 2.152, 22.012], [6.909, 3.763, 17.902], [9.434, 2.132, 19.933], [10.548, 7.398, 21.544], [1.42, 5.693, 19.752], [2.833, 5.675, 18.347], [8.097, 9.148, 18.036], [5.295, 7.399, 21.534], [5.53, 0.046, 16.142], [3.252, 8.449, 14.178], [6.183, 1.536, 14.72], [3.925, 3.292, 10.927], [7.204, 7.266, 15.304], [7.239, 9.244, 16.13], [6.804, 0.664, 17.818], [5.744, 4.109, 15.774], [9.889, 4.021, 15.44], [2.404, 10.281, 13.408], [4.166, 3.976, 17.897], [0.653, 0.558, 15.419], [8.872, 7.782, 14.062], [2.811, 3.096, 14.057], [1.686, 0.311, 17.75], [1.683, 7.363, 17.786]]}, "notes_on_the_results": {"known_limit": "Where our DFT code holds a lanthanide's 4f shell in the core, it uses pslibrary's PAW files with an added f projector. That projector was set by agreement with VASP, so a repeat in VASP isn't wholly independent. "}, "run_times": ["melt and quench of 2 cells with the learned potential PET-MAD, 64 runs (160 atoms): 2,707 to 10,926 s each on 4 vCPUs (AMD EPYC, Intel Xeon).", "r²SCAN relaxation in our DFT code, 126 runs (160 atoms): 123 to 1,698 s each on 16 vCPUs (AMD EPYC, Intel Xeon).", "HSE06 single point in our DFT code, 4 runs (160 atoms): 469 to 783 s each on 16 vCPUs (AMD EPYC, Intel Xeon)."]}